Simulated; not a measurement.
{"formula": "Mg3Ir3Cu2B", "space_group": "P-62m", "property": "Bader charges", "method": {"name": "r²SCAN, with Bader's analysis of the density", "program": "our DFT code", "known_error": "In our tests on over 100 crystals, our DFT code's and VASP's mean charges of an element differed by 0.01 e in the median, and by about 0.3 e at most, in perchlorates, where our DFT code's match a calculation with all the electrons."}, "notes": ["A Bader charge is not an oxidation state: in a salt it's usually smaller, and in an alloy it also counts how the atoms share the space.", "Our own script averages the atoms' charges, and gives any maximum of the density on a bond between two like atoms of a non-metal or metalloid to those atoms.", "Electrons between the atoms, as in an electride, count as an atom's unless the density has a maximum there.", "The values leave out spin–orbit coupling."], "structure": {"cell": {"a": 6.831, "c": 2.954}, "sites": [["Mg", "3f", 0.3912, 0, 0], ["Ir", "3g", 0.7568, 0, 0.5], ["Cu", "2d", "1/3", "2/3", 0.5], ["B", "1a", 0, 0, 0]], "relaxed_in": "r²SCAN", "starting_structure": "a calculated one from the Alexandria database"}, "values": {"mean_charges_e": {"Mg": 1.62, "Ir": -1.23, "Cu": -0.64, "B": 0.12}, "mean_basin_volumes_Å3": {"Mg": 5.0, "Ir": 21.7, "Cu": 16.2, "B": 6.7}}, "ground_state": {"method": "r²SCAN", "program": "our DFT code", "energy_above_hull_meV_per_atom": 54, "magnetic_order": "none"}, "repeats": [{"of": "Bader's analysis", "report": ["The program critic2 divided VASP's r²SCAN density of our DFT code's structure among the atoms by Bader's method.", "Bader charges, in e, as each element's mean: Mg +1.57, Ir −1.21, Cu −0.62 and B +0.15."]}], "run_times": {"this_property": ["Our DFT code, r²SCAN single point with Bader charges (9 atoms, 1,088 k-points): 37 s on 4 vCPUs (AMD EPYC)."]}}